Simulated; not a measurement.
{"formula": "FeCoPt2", "space_group": "P4/mmm", "property": "electric field gradients and quadrupole couplings", "method": {"name": "r²SCAN", "program": "dft", "known_error": "These runs use the DFT code's usual PAW data, as the ground state did."}, "notes": ["The gradients are for atoms at rest. Vzz is the tensor's principal value of largest size. A coupling is the size of eQVzz/h, for the isotope's tabulated quadrupole moment Q (Stone, IAEA, INDC(NDS)-0833, 2021).", "Spin–orbit coupling is left out, which can move the gradients at and beside Pt. In our tests it moved some heavy elements' by next to nothing, and Bi's in Bi₂Se₃ by over half.", "We haven't compared a gradient at Pt with measurement, so the known error doesn't cover it.", "The gradients are those of the magnetic state, whose order, uneven filling of the orbitals or slight distortion can give a site a gradient or an asymmetry that the structure's symmetry forbids. Where it makes a site's atoms differ, the largest is given. An NQR line leaves out the hyperfine field of that order, which would split it.", "The remaining notes are on the crystal's structure and ground state.", "r²SCAN can give a metal moments that are too large, or that the real one lacks, and can choose the wrong order."], "caution": "Some of these results are doubtful; see the notes after them.", "structure": {"cell": {"a": 3.831, "c": 3.721}, "sites": [["Fe", "1a", 0, 0, 0], ["Co", "1c", 0.5, 0.5, 0], ["Pt", "2e", 0, 0.5, 0.5]], "relaxed_in": "r²SCAN", "starting_structure": "a calculated one from the Open Quantum Materials Database"}, "values": {"sites": {"Fe": {"Vzz_1e21_V_per_m2": -1.98, "asymmetry": 0.0}, "Co": {"Vzz_1e21_V_per_m2": -4.36, "asymmetry": 0.0, "isotope": "59Co", "quadrupole_coupling_size_MHz": 44.2, "highest_NQR_line_MHz": 9.48}, "Pt": {"Vzz_1e21_V_per_m2": 7.51, "asymmetry": 0.1, "Vzz_axis": "along c"}}}, "ground_state": {"method": "r²SCAN", "program": "dft", "energy_above_hull_meV_per_atom": 0, "magnetic_order": "ferromagnetic"}, "notes_on_the_results": {"notes": ["By Löwdin's projections in the DFT code, Pt's d orbitals hold 9.05 electrons, and dxy + dx²−y² − (dxz + dyz)/2 − dz² is −0.06, with z along the axis of Vzz. These counts move charge from anions to cations, so they compare only between sites with like neighbours, and to about 0.03 electron. A positive imbalance makes Vzz more positive, but uneven p orbitals, which aren't counted, often outweigh it.", "The gradient at Pt is what is left of large parts that cancel.", "At Fe and Co, a coarser mesh of k-points may change the gradient by up to a quarter, or by 0.04 × 10²¹ V/m² where it is small.", "The remaining notes are on the crystal's structure and ground state.", "Only estimates put some other structures of this formula higher, so one may still be lower. They rest partly on a stored DFT result in the DFT code's r²SCAN+rVV10, shifted by a fit to the scale of the DFT code's r²SCAN, and partly on a structure that a learned potential relaxed, and DFT didn't."]}, "run_times": {"this_property": ["r²SCAN single point with electric field gradients (4 atoms, 18,000 k-points, spin-polarised): 92 s on 16 vCPUs (Intel Xeon).", "r²SCAN single point with electric field gradients on a coarser k-mesh as a check (4 atoms, 6,750 k-points, spin-polarised): 1.7 min on 4 vCPUs (Intel Xeon).", "r²SCAN single point (4 atoms, 3,920 k-points, spin-polarised): 1.9 min on 4 vCPUs (AMD EPYC).", "Together these used 39 vCPU-minutes."]}}